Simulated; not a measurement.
{"reaction": "SiH(NMe2)3 → SiH(NMe2)2 + NMe2", "what": "Loss of NMe2 from tris(dimethylamino)silane (3DMAS) as a radical, in the gas", "ligands": {"NMe2": "dimethylamido"}, "about": "Each species is calculated as one uncharged molecule in vacuum, in its lowest form found, whatever its form in a real solid, liquid or vapour. Molecules are chosen to fill series, and some have never been made.", "series": ["Loss of NMe2 from MH(NMe2)3 as a radical, in the gas", "Loss of X from SiHX3 as a radical, in the gas", "Loss of NMe2 from Si(NMe2)3Z as a radical, in the gas", "Loss of NMe2 from Si(NMe2)ₙH₄₋ₙ as a radical, in the gas"], "method": {"program": "The DFT code, in Gaussian basis sets, with all electrons and scalar relativity (X2C).", "structures": "Shapes, conformers and spins were searched with the learned potential OrbMol-v2. The lowest few of each spin were then relaxed in PBE0-D3(BJ), which also gave the harmonic vibrations. That used x2c-TZVPPall on C and H, and the energies' basis on other atoms.", "energies": "Single points on those structures, each with a search for lower electronic states, in x2c-TZVPPall (quadruple zeta from K on) with added diffuse functions, and with no counterpoise correction. Open shells are unrestricted, and so is a singlet where that lowers it. Each species has the spin that is lowest in ωB97M-V, which is the main method. ωB97M(2) is a double hybrid.", "CCSD(T)": "On restricted Hartree–Fock orbitals, in x2c-TZVPPall, plus MP2's change on going to x2c-QZVPPall with added diffuse functions. Hf to Hg instead have cc-pwCVTZ-PP and cc-pwCVQZ-PP, with core potentials. The valence is correlated, with any shells just under it, and the rest is frozen. It isn't extrapolated to a complete basis.", "thermal_terms": "An ideal gas at 1 bar, of rigid rotors with PBE0-D3(BJ)'s unscaled harmonic vibrations. The entropy of modes under about 100 cm⁻¹ is damped by Grimme's formula. Only one conformer counts, so entropies and free energies of floppy molecules are rough. All the methods share these terms, and the spin–orbit shift.", "charges_and_bond_orders": "Intrinsic charges and spin populations come from the DFT code's own form of intrinsic atomic orbitals, and bond orders are Wiberg–Mayer indices in similar orbitals.", "spin_orbit_coupling": "Only degenerate radicals' first-order lowering is counted, from their PBE0 orbitals, or for a free atom from the DFT code's built-in PBE atom."}, "check_against_measurements": "This reaction counts as unchecked, as the check had too few cases like it. On 36 measured main-group bond enthalpies (nearly all to H, halogens or alkyls, and none of them to Ga or In), ωB97M-V is off by a mean of 10 kJ/mol (3.1%), and passes the marks that were set beforehand.", "check_of_the_search": "Of 139 random reactions that were searched again, with 2.5 times the effort and other random starts, 0 of 263 species and 2 of 32 saddles came out over 4 kJ/mol lower. The largest fall in a barrier was 41 kJ/mol (13%). The reaction enthalpies moved by a mean of 0.1 kJ/mol (0.04%). That leaves out 1 whose repeat hadn't ended.", "products_less_reactants": {"enthalpy_at_298_K_kJ_per_mol": {"ωB97M-V": 410.5, "PBE0-D3(BJ)": 381.2, "r²SCAN-D4": 365.3, "ωB97M(2)": 411.7, "CCSD(T)": 408.0}, "agreement": "The 5 values agree on its sign. They span 46 kJ/mol, or 11% of ωB97M-V's.", "its_parts_kJ_per_mol": {"ωB97M-V electronic energy": 426.5, "spin–orbit shift": 0.0, "PBE0-D3(BJ) zero-point energy": -19.4, "heating to 298 K": 3.4}, "PBE0-D3(BJ)_entropy_at_298_K_J_per_mol_K": 208, "ωB97M-V_Gibbs_energy_at_1_bar_kJ_per_mol": {"298 K": 349, "500 K": 306, "700 K": 264}, "D3(BJ)_dispersion's_part_of_PBE0's_value_kJ_per_mol": 18.4}, "the_broken_bond_in_PBE0-D3(BJ)": {"ligand": "NMe2", "distances_Å": {"Si–N": 1.72}, "bond_order": 0.83, "relaxed_force_constant_N_per_m": 409, "ligand's_intrinsic_charge_e": -0.37, "ligand's_Bader_charge_e": -0.79, "electronic_energy_to_part_the_unrelaxed_fragments_kJ_per_mol": 400, "their_relaxation_afterwards_kJ_per_mol": {"the rest": -3, "the ligand": -1}}, "ceilings_on_the_rate": {"method": "A rough ceiling, as no path was searched: the equilibrium constant, times the rate at which the two products would rejoin if every collision of hard spheres 5 Å across did so, and at most kT/h. A barrier to rejoining, a change of spin or the need to line up makes the real rate lower, perhaps by powers of ten. It's the forward rate alone, in the high-pressure limit, so a small molecule at a reactor's pressure can be far slower, and a surface far faster. The rates aren't checked against measurements, and an error of 10 kJ/mol changes one 8-fold at 300 °C. The methods share their entropies, whose error can be tenfold too, and isn't in the spread.", "200 °C": {"log10_of_the_rate_per_s": {"ωB97M-V": -24.6, "PBE0-D3(BJ)": -21.3, "r²SCAN-D4": -19.6, "ωB97M(2)": -24.7, "CCSD(T)": -24.3}, "spread_across_methods_in_powers_of_ten": 5.1, "in_ωB97M-V": {"set_by": "the products' parting", "ΔH_kJ_per_mol": 410, "log10_of_the_prefactor_of_exp(−ΔH/RT)_per_s": 20.7}}, "300 °C": {"log10_of_the_rate_per_s": {"ωB97M-V": -16.7, "PBE0-D3(BJ)": -14.0, "r²SCAN-D4": -12.6, "ωB97M(2)": -16.8, "CCSD(T)": -16.5}, "spread_across_methods_in_powers_of_ten": 4.2, "in_ωB97M-V": {"set_by": "the products' parting", "ΔH_kJ_per_mol": 409, "log10_of_the_prefactor_of_exp(−ΔH/RT)_per_s": 20.6}}, "400 °C": {"log10_of_the_rate_per_s": {"ωB97M-V": -11.1, "PBE0-D3(BJ)": -8.9, "r²SCAN-D4": -7.6, "ωB97M(2)": -11.2, "CCSD(T)": -11.0}, "spread_across_methods_in_powers_of_ten": 3.6, "in_ωB97M-V": {"set_by": "the products' parting", "ΔH_kJ_per_mol": 408, "log10_of_the_prefactor_of_exp(−ΔH/RT)_per_s": 20.5}}}, "species": [{"species": "SiH(NMe2)3", "name": "tris(dimethylamino)silane (3DMAS)", "formula": "C6H19N3Si", "spin": "singlet", "starts_relaxed": {"by the learned potential": 32, "by DFT, until clearly higher": 3}, "in_PBE0-D3(BJ)": {"bonds_to_the_centre": [{"ligand": "H", "count": 1, "distances_Å": {"Si–H": 1.49}, "bond_order": 0.85, "relaxed_force_constant_N_per_m": 272, "ligand's_intrinsic_charge_e": -0.19}, {"ligand": "NMe2", "count": 3, "distances_Å": {"Si–N": 1.72}, "bond_order": 0.83, "relaxed_force_constant_N_per_m": 409, "ligand's_intrinsic_charge_e": -0.37}], "angles_degrees": {"H–Si–N": [104, 118], "N–Si–N": [106, 120]}, "centre's_charge_e": {"intrinsic": 1.27, "Bader": 3.05}, "dipole_moment_D": 0.65, "highest_filled_level_eV": -5.84, "orbital_gap_eV": 5.58, "zero_point_energy_kJ_per_mol": 676.4, "entropy_at_298_K_J_per_mol_K": 493, "strongest_harmonic_infrared_bands_[cm⁻¹,km/mol]": [[1024, 388], [1248, 169], [1331, 208], [2979, 543], [3016, 316]], "atoms_Å": "Si 0.000 0.000 0.000; H -1.024 0.821 -0.705; C -0.105 -2.627 0.868; N -0.744 -1.541 0.170; C -1.816 -1.969 -0.690; H -0.821 -3.164 1.503; H 0.692 -2.250 1.511; H 0.335 -3.361 0.178; H -1.476 -2.673 -1.464; H -2.604 -2.472 -0.115; H -2.267 -1.111 -1.192; C 1.424 1.523 1.830; N 0.462 0.478 1.583; C -0.320 0.158 2.751; H 0.942 2.440 2.196; H 2.155 1.215 2.589; H 1.965 1.768 0.916; H -1.063 -0.602 2.516; H -0.846 1.041 3.141; H 0.318 -0.223 3.560; C 1.340 0.556 -2.359; N 1.406 0.160 -0.977; C 2.662 -0.445 -0.613; H 2.116 1.296 -2.594; H 1.482 -0.294 -3.043; H 0.372 1.007 -2.580; H 2.868 -1.353 -1.198; H 3.498 0.248 -0.779; H 2.662 -0.717 0.443"}}, {"species": "SiH(NMe2)2", "name": "bis(dimethylamido)hydridosilicon", "formula": "C4H13N2Si", "spin": "doublet", "⟨S²⟩_in_ωB97M-V": 0.752, "starts_relaxed": {"by the learned potential": 32, "by DFT, until clearly higher": 2}, "in_PBE0-D3(BJ)": {"bonds_to_the_centre": [{"ligand": "H", "count": 1, "distances_Å": {"Si–H": 1.506}, "bond_order": 0.88, "relaxed_force_constant_N_per_m": 240, "ligand's_intrinsic_charge_e": -0.16}, {"ligand": "NMe2", "count": 2, "distances_Å": {"Si–N": 1.719}, "bond_order": 0.91, "relaxed_force_constant_N_per_m": 420, "ligand's_intrinsic_charge_e": -0.34}], "angles_degrees": {"H–Si–N": [103, 116], "N–Si–N": [108]}, "centre's_charge_e": {"intrinsic": 0.8, "Bader": 2.19}, "centre's_intrinsic_spin_population": 0.74, "dipole_moment_D": 1.29, "highest_filled_level_eV": -4.88, "orbital_gap_eV": 3.39, "zero_point_energy_kJ_per_mol": 454.3, "entropy_at_298_K_J_per_mol_K": 421, "strongest_harmonic_infrared_bands_[cm⁻¹,km/mol]": [[1019, 222], [2054, 187], [2987, 296], [2994, 102], [3022, 97]], "atoms_Å": "Si 0.000 0.000 0.000; H -0.833 0.670 -1.062; C -0.180 1.643 2.243; N -0.432 0.364 1.623; C -1.244 -0.517 2.423; H 0.447 2.260 1.600; H 0.336 1.522 3.205; H -1.114 2.188 2.436; H -2.233 -0.086 2.630; H -1.391 -1.468 1.907; H -0.768 -0.728 3.389; C 1.992 1.095 -1.589; N 1.574 0.640 -0.288; C 2.663 0.432 0.632; H 2.683 0.391 -2.069; H 1.128 1.225 -2.241; H 2.505 2.062 -1.513; H 3.387 -0.299 0.250; H 2.285 0.071 1.589; H 3.204 1.370 0.812"}}, {"species": "NMe2", "name": "dimethylaminyl radical", "formula": "C2H6N", "smiles": "C[N]C", "spin": "doublet", "⟨S²⟩_in_ωB97M-V": 0.754}], "run_times": ["search over shapes, conformers and spins, with the learned potential OrbMol-v2, 3 runs (9 to 29 atoms): 11 to 107 s each on 4 vCPUs (AMD EPYC).", "PBE0-D3(BJ) relaxations and vibrations, in the DFT code (29 atoms): 75 s on 16 vCPUs (AMD EPYC).", "single points in four functionals, with PBE0's charges and bond orders, in the DFT code (29 atoms): 69 s on 16 vCPUs (AMD EPYC).", "PBE0-D3(BJ) relaxations and vibrations, in the DFT code (20 atoms): 79 s on 8 vCPUs (AMD EPYC).", "single points in four functionals, with PBE0's charges and bond orders, in the DFT code (20 atoms): 51 s on 8 vCPUs (AMD EPYC).", "PBE0-D3(BJ) relaxations and vibrations, in the DFT code (9 atoms): 16 s on 4 vCPUs (AMD EPYC).", "single points in four functionals, with PBE0's charges and bond orders, in the DFT code (9 atoms): 31 s on 4 vCPUs (AMD EPYC).", "CCSD(T) in a triple-zeta basis, and MP2 in a quadruple-zeta one, in the DFT code (29 atoms): 32 s on one H200.", "CCSD(T) in a triple-zeta basis, and MP2 in a quadruple-zeta one, in the DFT code, in which at least one calculation stopped for want of memory (20 atoms): 68 s on 16 vCPUs (AMD EPYC).", "CCSD(T) in a triple-zeta basis, and MP2 in a quadruple-zeta one, in the DFT code (20 atoms): 623 s on 32 vCPUs (AMD EPYC).", "CCSD(T) in a triple-zeta basis, and MP2 in a quadruple-zeta one, in the DFT code (9 atoms): 28 s on 8 vCPUs (AMD EPYC).", "PBE0-D3(BJ) single points of the two unrelaxed fragments, in the DFT code (20 atoms): 5 s on 8 vCPUs (AMD EPYC)."]}